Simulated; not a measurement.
{"formula": "K3Ca2H7", "space_group": "I4/mmm", "property": "refractive index and optical absorption", "method": {"name": "r²SCAN by independent particles, moved to HSE06's gap, without excitons, local fields, phonons or spin–orbit coupling", "program": "dft", "known_error": "In our tests on 54 crystals with direct gaps over 1.2 eV, it missed the refractive index measured below the gap by 3% on average, while Abbe numbers were about a quarter too high, and absorption near the edge was often only half the measured."}, "notes": ["Coordinates of k are in the reciprocal axes of the conventional cell.", "The remaining notes are on the crystal's structure and ground state.", "The gap in r²SCAN is typically 20 to 30% too narrow, by our tests."], "structure": {"cell": {"a": 4.427, "c": 23}, "sites": [["K", "2a", 0, 0, 0], ["K", "4e", 0, 0, 0.1872], ["Ca", "4e", 0, 0, 0.4024], ["H", "2b", 0, 0, 0.5], ["H", "4e", 0, 0, 0.3036], ["H", "8g", 0, 0.5, 0.0964]], "relaxed_in": "r²SCAN", "starting_structure": "a calculated one, made by putting other elements into a structure from the Materials Project or the Crystallography Open Database and relaxing it with the learned potential PET-OMat"}, "values": {"refractive_index_at_long_wavelengths": 1.63, "electronic_permittivity": 2.67, "refractive_index_at_589_nm": 1.68, "refractive_index_at_589_nm_by_polarisation": {"across c": 1.68, "along c": 1.67}, "birefringence_at_long_wavelengths": 0.009, "birefringence_at_589_nm": 0.012, "abbe_number": 20, "onset_of_direct_absorption_at_1_per_μm_eV": 4.48, "onset_above_band_gap_eV": 0.1, "onset_of_direct_absorption_at_10_per_μm_eV": 4.74, "direct_absorption_at_589_nm_per_μm": 0, "efficiency_of_an_ideal_solar_cell_0.5_μm_thick_by_direct_absorption_percent": 0.0}, "ground_state": {"method": "r²SCAN", "program": "dft", "energy_above_hull_meV_per_atom": 32, "magnetic_order": "none"}, "notes_on_the_results": {"notes": ["Every transition is moved up by 0.68 eV, which makes the least direct gap 4.45 eV, as in HSE06. The band gap in HSE06 is 4.38 eV, and without phonons nothing is absorbed between the two.", "The transition across r²SCAN's least direct gap, at the zone-boundary point k = (0.5, 0.5, 0.5), is weak: its Kane energy 2|p|²/m is 0.07 eV, as a mean over polarisations (0.00 across c and 0.22 along c). The first transition at that point whose mean Kane energy is 1 eV or more lies 0.31 eV higher.", "The polarisations' onsets lie close together: their spread, from where one reaches 1 per μm to where all do, is 0.02 eV.", "Up to 11 eV, the mean ε₂, smoothed by 0.1 eV, has peaks of 3.0 at 5.4 eV and 6.5 at 8.3 eV.", "The onsets share the error of HSE06's gap. In our tests on crystals other than halides to which it gave 4 to 6 eV, HSE06 missed 14 measured band gaps by 0.4 eV on average, nearly always too narrow, and 28 edges of absorption by as much, either way."]}, "run_times": {"this_property": ["HSE06 single point with band energies (12 atoms, 25 k-points, bands at 8 k-points): 9 s on 16 vCPUs (AMD EPYC).", "r²SCAN single point with independent-particle optics (12 atoms, 100 k-points, 50-point k-mesh for the optics, 82 bands, k·p interpolation between the k-points): 19 s on 4 vCPUs (AMD EPYC).", "r²SCAN single point with independent-particle optics (12 atoms, 100 k-points, 1 k-point for the optics, 35 empty bands): 7 s on 4 vCPUs (AMD EPYC).", "Together these used 4.1 vCPU-minutes."]}}